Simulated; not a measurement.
{"formula": "Sr2NiCu3Sn4", "space_group": "P-4m2", "property": "relaxed structure and formation energy", "method": {"name": "r²SCAN", "program": "dft", "known_error": "On alloys and other crystals with few anions or none in our tests, it missed measured formation enthalpies by 0.05 eV per atom and volumes by 1.5% on average. Its competing phases and elements may have used any of our builds. Put on one zero, their energies agreed within 0.13 meV per atom in nine of ten, but about one magnetic run in fifty ended in another state."}, "notes": ["A learned potential took the relaxation's first steps, and DFT finished it. No distortion of lower symmetry was looked for, except any that an order of spins or orbitals brings, so the crystal may be unstable against one.", "The values with spin–orbit coupling rest on a further run, with no atom moved. All the others leave it out.", "The hull is built from a list of measured and predicted phases of these elements, in the same method. Most of those were relaxed by a learned potential and then loosely by DFT, which in a few left the potential's cell as it was.", "In our tests the cohesive energies of 22 transition metals missed by 0.4 eV per atom on average, and a compound carries its elements' errors in proportion.", "The states at the Fermi level are averaged over about 0.1 eV.", "A label such as Cu1 counts that element's sites, in the structure's order.", "Our list of phases has no other structure of this formula, so none was compared.", "r²SCAN puts grey tin, the reference for Sn, about 0.1 eV per atom too far below white tin, the metal (against the real difference in Mehl et al., arXiv:2010.07168). So a metal's formation energy can be about 0.1 eV too high for each Sn atom, as our fit to measured intermetallics also finds, with a wide scatter. That changes its energy above the hull only where elemental Sn is a competing phase."], "values": {"formation_energy_eV_per_atom": -0.357, "energy_above_hull_meV_per_atom": 37, "cohesive_energy_eV_per_atom": 3.65, "band_gap_eV": 0.0, "states_at_fermi_level_per_eV_per_atom": 0.45, "unenhanced_sommerfeld_coefficient_mJ_per_K2_per_mol_of_atoms": 1.05, "density_g_per_cm3": 6.84, "volume_Å3_per_atom": 21.83, "magnetic_order": "none", "formation_energy_with_spin_orbit_eV_per_atom": -0.357, "band_gap_with_spin_orbit_eV": 0.0, "states_at_fermi_level_with_spin_orbit_per_eV_per_atom": 0.44, "dimensions_of_bonding": 3, "is_polar": false, "nearest_neighbours_Å": {"Cu–Sn": 2.58, "Ni–Sn": 2.58, "Sr–Ni": 3.41}, "neighbours": {"Sr": "2 Ni at 3.41 Å, 6 Cu (2 at 3.41 and 4 at 3.46 Å) and 8 Sn (4 at 3.46 and 4 at 3.58 Å) [1 more Sn at 3.80 Å]", "Ni": "4 Sn at 2.58 Å, 4 Cu at 3.20 Å and 4 Sr at 3.41 Å", "Cu1": "4 Sn at 2.58 Å, 4 Ni at 3.20 Å and 4 Sr at 3.41 Å", "Cu2": "5 Sn (1 at 2.63 and 4 at 2.69 Å) and 4 Sr at 3.46 Å", "Sn1 and Sn2": "4 Cu at 2.69 Å, 4 Sn at 3.20 Å and 4 Sr at 3.58 Å [distorted cuboctahedron]", "Sn3": "2 Ni at 2.58 Å, 3 Cu (2 at 2.58 and 1 at 2.63 Å) and 4 Sr at 3.46 Å [1 more Sr at 3.80 Å]"}, "lowest_mixture_of_other_formulas": [{"formula": "Sr2NiCuSn4", "space_group": "Amm2", "share_of_atoms": 0.8, "formation_energy_eV_per_atom": -0.493, "structure_is_from": "OQMD"}, {"formula": "Cu", "share_of_atoms": 0.2}], "energy_above_that_mixture_meV_per_atom": 37}, "structure": {"cell": {"a": 4.527, "c": 10.655}, "sites": [["Sr", "2g", 0, 0.5, 0.24], ["Ni", "1a", 0, 0, 0], ["Cu", "1b", 0.5, 0.5, 0], ["Cu", "2g", 0, 0.5, 0.6368], ["Sn", "1c", 0.5, 0.5, 0.5], ["Sn", "1d", 0, 0, 0.5], ["Sn", "2g", 0, 0.5, 0.8834]], "relaxed_in": "r²SCAN", "before_relaxation": {"source": "a calculated one from the Alexandria database", "space_group": "P-4m2", "cell": {"a": 4.589, "c": 10.657}, "sites": [["Sr", "2g", 0, 0.5, 0.239], ["Ni", "1a", 0, 0, 0], ["Cu", "1b", 0.5, 0.5, 0], ["Cu", "2g", 0, 0.5, 0.6367], ["Sn", "1c", 0.5, 0.5, 0.5], ["Sn", "1d", 0, 0, 0.5], ["Sn", "2g", 0, 0.5, 0.8837]]}}, "notes_on_the_results": {"notes": ["The formation energy is relative to fcc Sr (ferromagnetic in r²SCAN, unlike the real metal; the moments lower that metal by about 8 meV per Sr atom), ferromagnetic fcc Ni, fcc Cu and grey Sn.", "No lower state came from starting with parallel or opposed spins."]}, "run_times": {"relaxation_and_ground_state": ["The learned potential PET-OMat, first guess at the structure, which DFT may not use (10 atoms): 9 s on 4 vCPUs (AMD EPYC).", "r²SCAN single point, 8 runs: from 17 s (10 atoms, 144 k-points, light settings) to 46 s (20 atoms, 72 k-points, spin-polarised, light settings) on 4 vCPUs (AMD EPYC), summing to 3.8 min.", "r²SCAN single point (20 atoms, 72 k-points, spin-polarised, light settings): 30 s on 16 vCPUs (AMD EPYC).", "r²SCAN relaxation (10 atoms, 192 k-points, 5 steps): 12 s on 16 vCPUs (AMD EPYC).", "r²SCAN single point with band energies (10 atoms, 196 k-points, bands at 121 k-points): 17 s on 16 vCPUs (AMD EPYC).", "r²SCAN single point with density of states (10 atoms, 147 k-points, 1,176-point k-mesh for the density of states): 15 s on 16 vCPUs (AMD EPYC).", "r²SCAN+SOC single point with density of states (10 atoms, 147 k-points, 1,176-point k-mesh for the density of states): 56 s on 16 vCPUs (AMD EPYC).", "Together these used 50 vCPU-minutes."]}}